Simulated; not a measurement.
{"formula": "Rb8Bi2Se", "space_group": "Immm", "property": "relaxed structure and formation energy", "method": {"name": "r²SCAN+rVV10", "program": "dft"}, "notes": ["A learned potential took the relaxation's first steps, and DFT finished it. No distortion of lower symmetry was looked for, except any that an order of spins or orbitals brings, so the crystal may be unstable against one.", "The values with spin–orbit coupling rest on a further run, with no atom moved. All the others leave it out.", "The hull is built from a list of measured and predicted phases of these elements, in the same method. Most of those were relaxed by a learned potential and then loosely by DFT, which in a few left the potential's cell as it was.", "Without spin–orbit coupling, which lowers free atoms of Tl, Pb, Bi and Po, the cohesive energy is too high.", "A label such as Rb1 counts that element's sites, in the structure's order.", "The formation energy is relative to bcc Rb, rhombohedral Bi and trigonal Se.", "Our list of phases has no other structure of this formula, so none was compared.", "Its two gaps alone don't show whether spin–orbit coupling has inverted the bands.", "Without spin–orbit coupling, the gap in r²SCAN+rVV10 of a compound of Pb, Bi or Po can be far wider than the real one, as it is in PbTe and Bi₂Te₃.", "With spin–orbit coupling a gap in r²SCAN+rVV10 is usually too narrow, unless the bands are inverted, so it needn't be nearer the real one than the gap without."], "caution": "Some of these results are doubtful; see the notes after them.", "values": {"formation_energy_eV_per_atom": -0.676, "energy_above_hull_meV_per_atom": 17, "cohesive_energy_eV_per_atom": 1.99, "band_gap_eV": 0.43, "gap_is_direct": false, "least_direct_gap_eV": 0.5, "density_g_per_cm3": 4.02, "volume_Å3_per_atom": 44.37, "magnetic_order": "none", "formation_energy_with_spin_orbit_eV_per_atom": -0.669, "band_gap_with_spin_orbit_eV": 0.14, "least_direct_gap_with_spin_orbit_eV": 0.24, "dimensions_of_bonding": 3, "is_polar": false, "nearest_neighbours_Å": {"Rb–Se": 3.4, "Rb–Rb": 3.66, "Rb–Bi": 3.78}, "neighbours": {"Rb1": "2 Se at 3.76 Å, 2 Bi at 3.90 Å and 8 Rb at 4.08 to 4.29 Å", "Rb2": "8 Rb (2 at 3.66, 4 at 3.90 and 2 at 4.29 Å) and 4 Bi (2 at 3.91 and 2 at 4.19 Å)", "Rb3": "1 Se at 3.40 Å, 3 Rb (1 at 3.66 and 2 at 3.90 Å) and 3 Bi (2 at 3.78 and 1 at 4.03 Å)", "Bi": "12 Rb at 3.78 to 4.19 Å [anticuboctahedron]", "Se": "8 Rb (4 at 3.40 and 4 at 3.76 Å)"}, "lowest_mixture_of_other_formulas": [{"formula": "Rb3Bi", "space_group": "Fm-3m", "share_of_atoms": 0.727, "formation_energy_eV_per_atom": -0.48, "structure_is_from": "the Materials Project"}, {"formula": "Rb2Se", "space_group": "Pnma", "share_of_atoms": 0.273, "formation_energy_eV_per_atom": -1.264, "structure_is_by_analogy": true}], "energy_above_that_mixture_meV_per_atom": 17}, "structure": {"cell": {"a": 6.215, "b": 8.336, "c": 18.841}, "sites": [["Rb", "4g", 0, 0.255, 0], ["Rb", "4i", 0, 0, 0.1979], ["Rb", "8l", 0, 0.2468, 0.3585], ["Bi", "4j", 0.5, 0, 0.3236], ["Se", "2b", 0, 0.5, 0.5]], "relaxed_in": "r²SCAN+rVV10", "before_relaxation": {"source": "a calculated one from the Alexandria database", "space_group": "Immm", "cell": {"a": 6.346, "b": 8.454, "c": 19.558}, "sites": [["Rb", "4g", 0, 0.2534, 0], ["Rb", "4i", 0, 0, 0.2037], ["Rb", "8l", 0, 0.2474, 0.3626], ["Bi", "4j", 0.5, 0, 0.3254], ["Se", "2b", 0, 0.5, 0.5]]}}, "notes_on_the_results": {"notes": ["With a gap as narrow as this crystal's, r²SCAN+rVV10 can put the wrong valley lowest, as it does in Ge.", "The Rb₂Se in the mixture lies 3 meV per atom below a measured form, which is in space group Fm-3m (COD 1535077).", "No moments survive from a start with parallel spins.", "The band gap is indirect, from a point near k = (0.34, 0, 1) to Γ. The least direct gap lies at Γ. Here k is in the reciprocal axes of the conventional cell."], "on_the_method": {"known_error": "On compounds with a large volume per atom in our tests, it missed measured formation enthalpies by 0.06 eV per atom and volumes by 1.7% on average. Its competing phases and elements may have used any of our builds. Put on one zero, their energies agreed within 0.13 meV per atom in nine of ten, but about one magnetic run in fifty ended in another state."}}, "run_times": {"relaxation_and_ground_state": ["The learned potential PET-MAD, first guess at the structure, which DFT may not use (11 atoms): 8 s on 4 vCPUs (AMD EPYC).", "r²SCAN+rVV10 single point, 2 runs (11 atoms, 24 k-points): 14 s and 29 s (spin-polarised) on 4 vCPUs (Intel Xeon).", "r²SCAN+rVV10 relaxation, 2 runs (11 atoms): 7 s (72 k-points, 2 steps) and 19 s (48 k-points, 7 steps) on 16 vCPUs (Intel Xeon).", "r²SCAN+rVV10 single point with band energies (11 atoms, 48 k-points, bands at 63 k-points): 15 s on 16 vCPUs (Intel Xeon).", "r²SCAN+rVV10 single point with band energies (11 atoms, 48 k-points, bands at 11 k-points): 21 s on 4 vCPUs (Intel Xeon).", "r²SCAN+rVV10+SOC single point with band energies, 2 runs (11 atoms, 24 k-points): 16 s (bands at 11 k-points) and 18 s (with a search for the band edges over many further k-points) on 16 vCPUs (Intel Xeon).", "Together these used 25 vCPU-minutes."]}}